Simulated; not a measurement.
{"formula": "VPdPt", "space_group": "Cmcm", "property": "Bader charges", "method": {"name": "r²SCAN, with Bader's analysis of the density", "program": "our DFT code", "known_error": "In our tests on over 100 crystals, our DFT code's and VASP's mean charges of an element differed by 0.01 e in the median, and by about 0.3 e at most, in perchlorates, where our DFT code's match a calculation with all the electrons."}, "notes": ["A Bader charge is not an oxidation state: in a salt it's usually smaller, and in an alloy it also counts how the atoms share the space.", "Our own script averages the atoms' charges, and gives any maximum of the density on a bond between two like atoms of a non-metal or metalloid to those atoms.", "Electrons between the atoms, as in an electride, count as an atom's unless the density has a maximum there.", "The values leave out spin–orbit coupling.", "The remaining notes are on the crystal's structure and ground state.", "r²SCAN can give a metal moments that are too large, or that the real one lacks, and can choose the wrong order."], "caution": "The crystal's structure or ground state is in some doubt; see the notes after the results.", "values": {"mean_charges_e": {"V": 1.18, "Pd": -0.21, "Pt": -0.97}, "mean_basin_volumes_Å3": {"V": 9.7, "Pd": 15.2, "Pt": 18.7}}, "structure": {"cell": {"a": 2.73, "b": 14.414, "c": 4.428}, "sites": [["V", "4c", 0, 0.0554, 0.25], ["Pd", "4c", 0, 0.7184, 0.25], ["Pt", "4c", 0, 0.3957, 0.25]], "relaxed_in": "r²SCAN", "starting_structure": "a calculated one from the Alexandria database"}, "ground_state": {"method": "r²SCAN", "program": "our DFT code", "energy_above_hull_meV_per_atom": 17, "magnetic_order": "antiferromagnetic"}, "notes_on_the_results": {"notes": ["The remaining notes are on the crystal's structure and ground state.", "The crystal lies 17 meV per atom above another structure of this formula, one from our own calculations in space group Cmcm too but with its atoms arranged differently.", "A non-collinear magnetic order, of which none was calculated, is likely to be lower."]}, "run_times": {"this_property": ["Our DFT code, r²SCAN single point with Bader charges (12 atoms, 540 k-points, spin-polarised): 93 s on 16 vCPUs (AMD EPYC)."]}}